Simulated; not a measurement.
{"formula": "Fe2MoO4", "space_group": "C2/m", "property": "phonon spectrum", "method": {"name": "harmonic phonons by finite displacements in r²SCAN+U", "program": "The DFT code for the forces and phonopy 4.13 for the interpolation, with our own scripts for the force constants and sums", "known_error": "In our tests of r²SCAN on magnetic insulators, mostly with a U, the highest optical frequency at Γ, without any longitudinal shift, was typically 1% from the measured one and at worst 35% (17 crystals), and the entropy, which lacks the spins' part, up to 22% too low (4)."}, "notes": ["The force constants are from frozen waves at 6 distinct wavevectors, on a superlattice that is at least 12 Å across.", "The LO–TO splitting is from Born charges and ε∞ found by perturbation theory with PBEsol+U, on the crystal as relaxed in PBEsol+U, with a U of 3.5 eV on Fe and 4.38 eV on Mo, so the longitudinal modes and the highest frequency are less sure than the rest.", "The sums over the modes are given whether or not the crystal survives to each temperature, and leave out anharmonicity, thermal expansion and the spins' part.", "The forces are those of its calculated ferrimagnetic order at 0 K.", "An instability between the calculated wavevectors could be missed, as could a weak one to a uniform strain.", "The Debye temperature is that of a Debye spectrum with the same mean frequency, and can lie far from the usual one, which rests on the sound waves.", "The dispersion's lines are in the reciprocal axes of the conventional cell, and run from Γ up to the wave that doubles the primitive cell. A point with * is interpolated, which is least sure for the lowest branches, and can make a real mode imaginary. At ζ = 0 the longitudinal modes have their shift for that direction.", "Wavevectors q are in the reciprocal axes of the conventional cell.", "The remaining notes are on the crystal's structure and ground state.", "The gap in r²SCAN+U may be too narrow, but a U on Mo or W can also open a gap in a crystal that is really a metal.", "r²SCAN+U can choose the wrong magnetic order, or give one to a crystal that really has none.", "With a U, an order of the d orbitals can distort a crystal far more than it really does."], "caution": "Some of these results are doubtful; see the notes after them.", "values": {"has_imaginary_modes": false, "highest_frequency_cm-1": 684, "optical_frequencies_at_gamma_cm-1": [143, 144, 148, 151, 156, 167, 194, 200, 204, 211, 212, 252, 263, 288, 300, 304, 317, 325, 339, 373, 382, 389, 392, 399, 425, 426, 427, 437, 438, 463, 495, 550, 562, 564, 569, 578, 611, 644, 673], "frequencies_at_zone_boundary_cm-1": {"q = (1/2, 1/2, 0)": [86, 90, 113, 123, 130, 143, 146, 169, 186, 196, 197, 206, 234, 247, 258, 273, 280, 291, 300, 317, 334, 344, 354, 375, 389, 392, 412, 418, 421, 435, 443, 460, 470, 488, 537, 552, 568, 581, 605, 640, 671, 681], "q = (0, 0, 1/2)": [96, 100, 102, 115, 135, 156, 166, 176, 177, 180, 187, 208, 230, 247, 263, 271, 275, 284, 299, 316, 324, 338, 357, 383, 385, 400, 412, 416, 426, 438, 440, 444, 485, 508, 553, 553, 568, 576, 603, 634, 667, 668], "q = (1, 0, 1/2)": [100, 101, 102, 113, 136, 150, 156, 170, 173, 187, 189, 208, 230, 258, 267, 268, 269, 271, 300, 316, 321, 347, 365, 383, 389, 405, 407, 409, 420, 426, 441, 463, 476, 493, 566, 578, 579, 582, 611, 630, 648, 671], "q = (1/2, 1/2, 1/2)": [106, 107, 116, 123, 150, 157, 166, 172, 185, 186, 206, 210, 224, 236, 251, 252, 285, 291, 312, 319, 347, 355, 365, 370, 385, 386, 401, 409, 423, 425, 452, 462, 463, 488, 546, 563, 578, 581, 625, 633, 655, 661], "q = (1, 0, 0)": [107, 107, 115, 122, 155, 159, 164, 170, 180, 194, 204, 214, 227, 231, 242, 255, 277, 292, 294, 305, 345, 361, 368, 373, 383, 390, 397, 409, 423, 429, 455, 463, 468, 500, 537, 560, 572, 588, 597, 648, 657, 670]}, "dispersion_cm-1": {"(ζ, 0, 0)": {"ζ = 0": [0, 0, 0, 143, 144, 148, 151, 157, 167, 194, 200, 204, 212, 213, 252, 266, 288, 300, 304, 317, 325, 339, 373, 389, 392, 396, 412, 426, 426, 427, 437, 456, 463, 495, 555, 562, 564, 578, 611, 628, 664, 673], "ζ = 1/2*": [63, 68, 123, 140, 140, 153, 159, 161, 167, 170, 197, 207, 214, 240, 254, 259, 294, 296, 302, 307, 321, 343, 376, 380, 391, 394, 404, 418, 424, 428, 447, 455, 468, 498, 546, 562, 575, 578, 599, 633, 668, 674], "ζ = 1": [107, 107, 115, 122, 155, 159, 164, 170, 180, 194, 204, 214, 227, 231, 242, 255, 277, 292, 294, 305, 345, 361, 368, 373, 383, 390, 397, 409, 423, 429, 455, 463, 468, 500, 537, 560, 572, 588, 597, 648, 657, 670]}, "(0, ζ, 0)": {"ζ = 0": [0, 0, 0, 143, 145, 149, 151, 156, 167, 194, 200, 204, 211, 212, 252, 263, 288, 303, 304, 317, 339, 350, 373, 382, 389, 399, 408, 425, 426, 428, 437, 438, 463, 495, 550, 562, 569, 578, 611, 644, 663, 673], "ζ = 1/2*": [82, 91, 121, 129, 140, 149, 159, 162, 172, 180, 192, 211, 234, 248, 268, 269, 272, 290, 306, 327, 327, 338, 372, 374, 385, 390, 407, 419, 424, 432, 438, 463, 469, 490, 537, 553, 561, 597, 600, 641, 663, 684], "ζ = 1": [107, 107, 115, 122, 155, 159, 164, 170, 180, 194, 204, 214, 227, 231, 242, 255, 277, 292, 294, 305, 345, 361, 368, 373, 383, 390, 397, 409, 423, 429, 455, 463, 468, 500, 537, 560, 572, 588, 597, 648, 657, 670]}, "(0, 0, ζ)": {"ζ = 0": [0, 0, 0, 143, 144, 148, 151, 158, 167, 194, 200, 204, 212, 212, 252, 265, 288, 300, 306, 317, 325, 339, 373, 385, 389, 392, 402, 426, 427, 435, 437, 457, 463, 495, 551, 562, 564, 578, 611, 628, 661, 673], "ζ = 1/4*": [54, 57, 110, 133, 139, 147, 158, 169, 176, 178, 183, 189, 235, 237, 258, 263, 292, 295, 303, 307, 321, 340, 377, 377, 385, 395, 407, 417, 427, 430, 442, 457, 471, 503, 549, 560, 566, 577, 607, 633, 662, 672], "ζ = 1/2": [96, 100, 102, 115, 135, 156, 166, 176, 177, 180, 187, 208, 230, 247, 263, 271, 275, 284, 299, 316, 324, 338, 357, 383, 385, 400, 412, 416, 426, 438, 440, 444, 485, 508, 553, 553, 568, 576, 603, 634, 667, 668]}}, "density_of_states": {"bin_width_cm-1": 40, "percent_of_modes": [0, 1, 4, 11, 9, 5, 8, 8, 5, 9, 10, 7, 3, 4, 6, 4, 5, 0]}, "mean_frequency_cm-1": 347, "mean_frequency_by_element_cm-1": {"Fe": 237, "Mo": 218, "O": 434}, "debye_temperature_of_the_mean_frequency_K": 665, "widest_gap_cm-1": 29, "branch_groups": [{"branches": 34, "range_cm-1": [0, 508], "kinetic_energy_percent": {"O": 49, "Fe": 33, "Mo": 17}}, {"branches": 8, "range_cm-1": [537, 684], "kinetic_energy_percent": {"O": 90}}], "zero_point_energy_meV_per_atom": 64.5, "vibrational_free_energy_meV_per_atom": {"50 K": 64, "100 K": 63, "200 K": 55, "298 K": 40, "600 K": -45, "1000 K": -212}, "vibrational_entropy_J_per_K_mol_atoms": {"50 K": 0.8, "100 K": 3.9, "200 K": 11.7, "298 K": 18.7, "600 K": 33.9, "1000 K": 46.1}, "isochoric_heat_capacity_J_per_K_mol_atoms": {"50 K": 2.2, "100 K": 7.3, "200 K": 15.4, "298 K": 19.4, "600 K": 23.3, "1000 K": 24.3}, "isochoric_specific_heat_at_298_K_J_per_g_K": 0.501, "mean_on_site_force_constant_N_per_m": {"Fe": 230, "Mo": 350, "O": 197}, "rms_displacement_along_one_axis_at_298_K_Å": {"Fe": 0.07, "Mo": 0.062, "O": 0.077}, "rms_displacement_along_one_axis_at_0_K_Å": {"Fe": 0.04, "Mo": 0.033, "O": 0.054}, "rms_displacement_by_axis_at_298_K_Å": {"Fe": {"a": 0.071, "b": 0.068, "c": 0.071}, "Mo": {"a": 0.064, "b": 0.06, "c": 0.065}, "O": {"a": 0.078, "b": 0.078, "c": 0.076}}}, "structure": {"cell": {"a": 10.593, "b": 6.087, "c": 6.045, "beta": 124.78}, "sites": [["Fe", "4e", 0.25, 0.25, 0], ["Fe", "4i", 0.3687, 0, 0.6228], ["Mo", "2a", 0, 0, 0], ["Mo", "2c", 0, 0, 0.5], ["O", "4i", 0.2423, 0, 0.246], ["O", "4i", 0.2463, 0, 0.7636], ["O", "8j", 0.0004, 0.2471, 0.7531]], "relaxed_in": "r²SCAN+U (U = 2.5 eV on Fe and 2.7 eV on Mo)", "starting_structure": "a calculated one from the Materials Project"}, "ground_state": {"method": "r²SCAN+U", "program": "dft", "energy_above_hull_meV_per_atom": 0, "magnetic_order": "ferrimagnetic", "kind_of_order_is_decided_in_this_method": false}, "notes_on_the_results": {"notes": ["The optical frequencies at Γ are without the shift of the longitudinal modes, which takes none above the highest.", "The zone's boundary is listed only where a wave doubles the cell. The softest mode there has 50% of its kinetic energy on Mo, 28% on Fe and 22% on O.", "Its d or f orbitals are ordered, and how its modes split depends on which of their states the search found.", "The remaining notes are on the crystal's structure and ground state.", "The crystal's relaxation began in space group Imma with 14 atoms in the primitive cell, and didn't keep that symmetry.", "The magnetic order is undecided, since the runs disagree on how the lowest states rank.", "A U works against bonds between atoms of Mo or W, and favours moments in their place. In this crystal, atoms of Mo or W have moments, and their polyhedra share edges or faces. Not all such neighbours really bond. But if these do, their moments, their couplings and the gap may be false, and a form with shorter bonds may be more stable. An oxide may also seem much more stable than it is: of 36 with such moments, the U lowered the energy above the hull in 28, and by over 100 meV per atom in 11."]}, "run_times": {"this_property": ["r²SCAN+U single point, 119 runs (spin-polarised): from 17 s (14 atoms, 192 k-points) to 2.0 min (28 atoms, 96 k-points) on 16 vCPUs (AMD EPYC), summing to 2.5 h.", "PBEsol+U single point, 5 runs (14 atoms, spin-polarised): from 7 s (3×3×3 k-mesh, light settings) to 33 s (6×6×6 k-mesh) on 4 vCPUs (AMD EPYC), summing to 73 s.", "PBEsol+U search for the lowest filling of the orbitals, 2 runs (14 atoms, 16 k-points, spin-polarised, light settings): 9 to 43 s each on 4 vCPUs (AMD EPYC).", "PBEsol+U relaxation (14 atoms, 60 k-points, spin-polarised, 7 steps): 14 s on 16 vCPUs (AMD EPYC).", "PBEsol+U single point with band energies, 2 runs (14 atoms, 6×6×6 k-mesh, spin-polarised): 17 s (bands at 135 k-points) and 23 s (bands at 64 k-points) on 16 vCPUs (AMD EPYC).", "PBEsol+U DFPT permittivity and Born charges with their ground state (14 atoms, 5×5×5 k-mesh, further k-points of its own for the field's response, spin-polarised): 2.4 min on 16 vCPUs (AMD EPYC).", "phonopy, phonon spectrum and thermal properties from given force constants (14 atoms): 9 s on 4 vCPUs (AMD EPYC).", "phonopy, phonon density of states from given force constants (14 atoms): 4 s on 4 vCPUs (AMD EPYC).", "phonopy, phonon dispersion from given force constants (14 atoms): 2 s on 4 vCPUs (AMD EPYC).", "Together these used 41 vCPU-hours."]}}